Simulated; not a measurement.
{"series": "Exchange of hydroxide, oxide or water for C₁₀H₁₆N₂O₈, to give M(V) with 1 × ethylenediaminetetraacetate, at a net charge of 0", "what_changes": "the element M", "about": "These values are gathered from the members' own records, and the series may have further members that aren't given here. A pair of members is compared in the methods that have both. The methods disagree on it if two put it in opposite orders, each by more than any stated margin, and it's otherwise too close to tell if one is within that margin. Signs are counted likewise. A percentage is null where the mean size is within the margin. Agreement between methods doesn't show that they're right.", "quantities": [{"quantity": "log₁₀ K of exchange, with 12 outer waters", "methods_and_checks": ["Single points in def2-TZVPD and SMD water, with any CCSD(T) in a local approximation (DLPNO) and near its basis limit, on B3LYP-D4's structures and vibrations of the lowest forms that a learned potential proposed, at 25 °C. Any CCSD(T) has ωB97M-V's outer waters. All methods share their arrangements, which scatter by about 6 kJ/mol a solute, so small differences between members may be chance. We found too few measured constants of this sort to check it. As a rough guide, this is the check of our binding constants. Against 553 binding constants that were measured, or follow from measured constants, ωB97M-V's values with 12 outer waters were 2.5 powers of ten off on average (50% of their mean size), with a mean error of +1.8."], "members": [{"member": "Nb", "note": "[NbO(OH)₃(H₂O)₂] + C₁₀H₁₆N₂O₈ ⇌ [NbO(C₁₀H₁₃N₂O₈)(H₂O)] + 4 H₂O.", "ωB97M-V": 9.7, "PBE0-D3(BJ)": 11.4, "r²SCAN-D4": 7.7}, {"member": "Ta", "note": "[TaO(OH)₃(H₂O)₂] + C₁₀H₁₆N₂O₈ ⇌ [Ta(C₁₀H₁₂N₂O₈)(OH)(H₂O)] + 4 H₂O.", "ωB97M-V": 14.1, "PBE0-D3(BJ)": 14.6, "r²SCAN-D4": 11.9}], "agreement": {"margin": 0.5, "all methods": {"on_each_member's_sign": {"agree": 2, "disagree": 0}, "on_each_pair's_order": {"agree": 1, "disagree": 0}}, "PBE0-D3(BJ) against ωB97M-V": {"on_each_member's_sign": {"agree": 2, "disagree": 0}, "on_each_pair's_order": {"agree": 1, "disagree": 0}, "mean_difference": 1.1, "mean_absolute_difference_as_percent_of_the_mean_size": 9.2, "mean_absolute_difference_in_changes_between_members_as_percent_of_their_mean_size": 27.3}, "r²SCAN-D4 against ωB97M-V": {"on_each_member's_sign": {"agree": 2, "disagree": 0}, "on_each_pair's_order": {"agree": 1, "disagree": 0}, "mean_difference": -2.1, "mean_absolute_difference_as_percent_of_the_mean_size": 17.6, "mean_absolute_difference_in_changes_between_members_as_percent_of_their_mean_size": 4.5}}}, {"quantity": "log₁₀ K of exchange, with no outer waters", "methods_and_checks": ["Single points in def2-TZVPD and SMD water, with any CCSD(T) in a local approximation (DLPNO) and near its basis limit, on B3LYP-D4's structures and vibrations of the lowest forms that a learned potential proposed, at 25 °C. Each species' form was chosen by ωB97M-V, allowing for outer waters, and so needn't be its lowest without them, or in another method. We found too few measured constants of this sort to check it. As a rough guide, this is the check of our binding constants. Against 553 binding constants that were measured, or follow from measured constants, ωB97M-V's values with no outer waters were 9.3 powers of ten off on average (185% of their mean size), with a mean error of +9.3."], "members": [{"member": "Nb", "note": "[NbO(OH)₃(H₂O)₂] + C₁₀H₁₆N₂O₈ ⇌ [NbO(C₁₀H₁₃N₂O₈)(H₂O)] + 4 H₂O.", "ωB97M-V": 15.7, "PBE0-D3(BJ)": 15.5, "r²SCAN-D4": 13.0, "LC-ωPBE-D3(BJ)": 17.6}, {"member": "Ta", "note": "[TaO(OH)₃(H₂O)₂] + C₁₀H₁₆N₂O₈ ⇌ [Ta(C₁₀H₁₂N₂O₈)(OH)(H₂O)] + 4 H₂O.", "ωB97M-V": 20.7, "PBE0-D3(BJ)": 19.8, "r²SCAN-D4": 17.6, "LC-ωPBE-D3(BJ)": 22.6}], "agreement": {"margin": 0.5, "all methods": {"on_each_member's_sign": {"agree": 2, "disagree": 0}, "on_each_pair's_order": {"agree": 1, "disagree": 0}}, "PBE0-D3(BJ) against ωB97M-V": {"on_each_member's_sign": {"agree": 2, "disagree": 0}, "on_each_pair's_order": {"agree": 1, "disagree": 0}, "mean_difference": -0.55, "mean_absolute_difference_as_percent_of_the_mean_size": 3.0, "mean_absolute_difference_in_changes_between_members_as_percent_of_their_mean_size": 14.0}, "r²SCAN-D4 against ωB97M-V": {"on_each_member's_sign": {"agree": 2, "disagree": 0}, "on_each_pair's_order": {"agree": 1, "disagree": 0}, "mean_difference": -2.9, "mean_absolute_difference_as_percent_of_the_mean_size": 15.9, "mean_absolute_difference_in_changes_between_members_as_percent_of_their_mean_size": 8.0}, "LC-ωPBE-D3(BJ) against ωB97M-V": {"on_each_member's_sign": {"agree": 2, "disagree": 0}, "on_each_pair's_order": {"agree": 1, "disagree": 0}, "mean_difference": 1.9, "mean_absolute_difference_as_percent_of_the_mean_size": 10.4, "mean_absolute_difference_in_changes_between_members_as_percent_of_their_mean_size": 0.0}}}, {"quantity": "the product's shortest bond from the centre to that ligand, in Å", "methods_and_checks": ["B3LYP-D4 in C-PCM water, with no outer waters. Each species' form was chosen by ωB97M-V, allowing for outer waters, and so needn't be its lowest without them, or in another method."], "members": [{"member": "Nb", "note": "In [NbO(C₁₀H₁₃N₂O₈)(H₂O)].", "B3LYP-D4": 2.063}, {"member": "Ta", "note": "In [Ta(C₁₀H₁₂N₂O₈)(OH)(H₂O)].", "B3LYP-D4": 2.037}]}]}